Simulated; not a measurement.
{"formula": "Au4SnSb", "space_group": "C2/m", "property": "plasma frequency and Fermi velocity", "method": {"name": "r²SCAN", "program": "The DFT code and BoltzTraP2 26.3.1", "known_error": "In our tests on 28 metals, its plasma frequencies missed the measured ones by 13% in the median and were mostly too high, most of all in the magnets Fe and FeSn, at 1.7 and 2.6 times the measured."}, "notes": ["BoltzTraP2 interpolated the bands from 3525 irreducible k-points. The sums over the Fermi surface are at 300 K, without spin–orbit coupling. The plasma frequency is Drude's, unscreened. All electrons are taken to have one mean free path λ, which isn't calculated. Correlations that make electrons heavier are left out.", "The remaining notes are on the crystal's structure and ground state.", "Another structure of this formula, one from Alexandria in space group P1, lies 24 meV per atom below the crystal."], "structure": {"cell": {"a": 8.675, "b": 5.075, "c": 6.481, "beta": 117.12}, "sites": [["Au", "4i", 0.168, 0, 0.5047], ["Au", "4i", 0.3354, 0, 0.0057], ["Sn", "2a", 0, 0, 0], ["Sb", "2d", 0, 0.5, 0.5]], "relaxed_in": "r²SCAN", "starting_structure": "a calculated one from the Alexandria database"}, "values": {"plasma_frequency_eV": 7.74, "rms_fermi_velocity_1e5_m_per_s": 11.4, "resistivity_times_mean_free_path_1e-16_ohm_m2": 9.71, "lowest_plasma_frequency_eV": 7.09, "highest_plasma_frequency_eV": 8.07, "resistivity_times_mean_free_path_along_best_axis_1e-16_ohm_m2": 9.04, "resistivity_times_mean_free_path_along_worst_axis_1e-16_ohm_m2": 11.3}, "ground_state": {"method": "r²SCAN", "program": "dft", "energy_above_hull_meV_per_atom": 73, "magnetic_order": "none"}, "notes_on_the_results": {"notes": ["The plasma frequency is 8.07 eV along b, 8.03 along a and 7.09 normal to the ab plane, with a root mean square of 7.74. On their own k-mesh, these sums have 0.37 states per eV and atom at the Fermi level.", "The resistivity times λ is 9.04 × 10⁻¹⁶ Ω m² along b, 9.08 along a and 11.3 normal to the ab plane, with a harmonic mean of 9.71."]}, "run_times": {"this_property": ["r²SCAN single point with band energies (6 atoms, 384 k-points, bands at 160 k-points): 15 s on 4 vCPUs (AMD EPYC).", "r²SCAN single point with band energies, 8 runs (6 atoms, 384 k-points): from 10 s (bands at 462 k-points) to 21 s (bands at 1,175 k-points) on 16 vCPUs (AMD EPYC), summing to 1.9 min.", "BoltzTraP2, band interpolation and Boltzmann transport, 3 runs (6 atoms, 5 bands): from 10 s (462 irreducible k-points) to 15 s (1,208 irreducible k-points) on 4 vCPUs (Intel Xeon), summing to 36 s.", "BoltzTraP2, band interpolation and Boltzmann transport (6 atoms, 5 bands, 3,525 irreducible k-points): 33 s on 32 vCPUs (Intel Xeon).", "Together these used 51 vCPU-minutes."]}}